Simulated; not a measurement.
{"formula": "CaIr2Al2", "space_group": "P4/nmm", "property": "Mössbauer parameters", "of": {"nucleus": "193Ir"}, "method": {"name": "r²SCAN", "program": "our DFT code", "known_error": "These runs use's own PAW data, which differ from the ground state's."}, "notes": ["Spin–orbit coupling is left out, which can move the gradients at and beside Ir. In our tests it moved some heavy elements' by next to nothing, and Bi's in Bi₂Se₃ by over half."], "values": {"sites": {"Ir1": {"isomer_shift_mm_per_s": 0.42, "quadrupole_splitting_mm_per_s": 4.79, "Vzz_1e21_V_per_m2": 31.1, "asymmetry": 0, "Vzz_axis": "along c"}, "Ir2": {"isomer_shift_mm_per_s": 1.84, "quadrupole_splitting_mm_per_s": -0.89, "Vzz_1e21_V_per_m2": -5.78, "asymmetry": 0, "Vzz_axis": "along c (towards a neighbouring Al)"}}, "mean_isomer_shift_mm_per_s": 1.13}, "structure": {"origin_choice": 2, "cell": {"a": 4.23, "c": 10.083}, "sites": [["Ca", "2c", 0.25, 0.25, 0.2386], ["Ir", "2a", 0.75, 0.25, 0], ["Ir", "2c", 0.25, 0.25, 0.6303], ["Al", "2b", 0.75, 0.25, 0.5], ["Al", "2c", 0.25, 0.25, 0.8772]], "relaxed_in": "r²SCAN", "starting_structure": "a calculated one from the Open Quantum Materials Database"}, "ground_state": {"method": "r²SCAN", "program": "our DFT code", "energy_above_hull_meV_per_atom": 31, "magnetic_order": "none"}, "repeats": [{"of": "a Mössbauer calculation", "report": ["Mössbauer parameters of ¹⁹³Ir, by VASP in r²SCAN, for the crystal at rest and without moments. Every atom is held where it was in our DFT code's calculation of the quadrupole splitting.", "Ir1: quadrupole splitting +6.02 mm/s, from Vzz = +39.0 along c and η = 0.", "Ir2: quadrupole splitting −1.19 mm/s, from Vzz = −7.69 along c (towards a neighbouring Al) and η = 0.", "Vzz is in 10²¹ V/m², and the splitting is for Q = +751 mb.", "Spin–orbit coupling is left out, which can move the gradients at and beside Ir.", "By ABINIT in r²SCAN, with every atom held where it was in our DFT code's calculation, the isomer shift of ¹⁹³Ir is +0.42 mm/s at Ir1 and +1.76 mm/s at Ir2, with a mean of +1.09. ABINIT freezes the core electrons, so it has a straight-line calibration of its own, which misses 7 measured sites by 0.18 mm/s on average.", "ABINIT's shift is for our DFT code's structure, and comes from a line of its own, fitted to nearly the same measured crystals. The number of sites follows from the structure, which the repeat holds, so it isn't checked.", "In our repeats of about 150 crystals, VASP's gradients of over 10²¹ V/m² at Os to Hg differed in size from those of our DFT code by a median 19%, and were the larger four times in five."]}], "notes_on_the_results": {"notes": ["The parameters are for atoms at rest. Velocities are for the γ ray of 73 keV. The splitting has the sign of eQVzz, for the ground level's tabulated quadrupole moment Q of +751 mb (Stone, IAEA, INDC(NDS)-0833, 2021). A site's number counts its element's sites in the structure's order.", "By Löwdin's projections in our DFT code, Ir1's d orbitals hold 8.25 electrons, and dxy + dx²−y² − (dxz + dyz)/2 − dz² is −0.17, with z along the axis of Vzz; Ir2's d orbitals hold 8.36 electrons, and dxy + dx²−y² − (dxz + dyz)/2 − dz² is +0.03, with z along the axis of Vzz. These counts move charge from anions to cations, so they compare only between sites with like neighbours, and to about 0.03 electron. A positive imbalance makes Vzz more positive, but uneven p orbitals, which aren't counted, often outweigh it.", "The isomer shift is against Ir metal, from the density at the nucleus by a straight line that is fitted to the measured shifts of 7 sites. So few sites make the known error itself unsure, and five of them are complex ions, which we calculated in salts of our own choice."]}, "run_times": {"this_property": ["Our DFT code, r²SCAN single point with electric field gradients (10 atoms, 2,250 k-points): 1.9 min on 4 vCPUs (Intel Xeon).", "Our DFT code, r²SCAN single point with electric field gradients on a coarser k-mesh as a check (10 atoms, 1,024 k-points): 16 s on 4 vCPUs (Intel Xeon).", "Our DFT code, r²SCAN single point (10 atoms, 486 k-points): 18 s on 4 vCPUs (AMD EPYC).", "Together these used 10 vCPU-minutes."]}}